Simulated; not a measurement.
{"material": "R32 Ni₃S₂(10-11) on Fm-3m PaN(100)", "family": "joints between two conductors", "design": {"substrate": "PaN", "film": "Ni3S2", "fit": 1}, "method": "One abrupt interface between two stoichiometric slabs in vacuum, at 0 K, with the film strained to the substrate. Indices are on the axes of each space group's standard setting. Each crystal was relaxed beforehand in r²SCAN+rVV10 in VASP. The learned potential PET-MAD ranked its faces and endings, and with D3 chose the arrangement, and but for magnetic metals and some other magnets set the film's thinning and inner displacements and each slab's far face, which DFT holds as they are. r²SCAN+rVV10 in our DFT code (PAW, 480 eV, dipole correction) relaxed up to 6 Å on each side of the interface, and the same atoms of each slab alone, for up to three pairs of endings. The values are those of the pair with the highest work of separation less the cost of its two cuts, which is the potential's less what the bare slabs gain in DFT.", "check_against_measurements": {"summary": "The works were compared with published values for 30 pairs. The 6 pairs of solid elements, whose values rest on estimated surface energies, were 0.27 J/m² off (root mean square), but the 24 of a metal on a carbide, nitride or boride, mostly measured as liquid drops and then raised by 28% (the median by which the solid metals' calculated surface energies exceed their liquids' measured surface tensions), were 1.3 J/m² too high on average, and their differences hardly beat predicting none (1.15 against 1.26 J/m²). The work functions of 41 faces, nearly all of elements, were 0.31 eV off, and 0.11 eV too low on average. Works between other compounds, and the distance, are unchecked. About a fifth of the library was added after this comparison: most of its magnets, ordered alloys and semimetals, every crystal of over 24 atoms, and those with Pr, Nd or a noble gas.", "properties": {"work of separation": {"bar": "missed, with an error in a change of 1.18 J/m², against a bar of 0.45 and 1.44 for predicting no change", "least_change_taken_as_resolved": "1.45 J/m²"}, "contact potential": {"bar": "missed, with an error in a change of 0.41 eV, against a bar of 0.30 and 0.82 for predicting no change", "least_change_taken_as_resolved": "0.45 eV"}}}, "warnings": ["Nothing tests how far the two crystals would react in time, or whether this interface could be grown. Other faces, endings or oxygen contents can give very different values."], "substrate": {"formula": "PaN", "space_group": "Fm-3m", "lattice_lengths_A": [4.935, 4.935, 4.935], "face": "(100)", "cells_in_the_ending": 1, "outer_planes_before_relaxing": "PaN, PaN at 2.5 Å", "on_the_relaxed_bare_face": "each element's outermost atom lies at a depth of 0.0 Å for N and 0.1 Å for Pa", "bare_work_function_eV": 2.68}, "film": {"formula": "Ni3S2", "space_group": "R32", "lattice_lengths_A": [5.659, 5.659, 7.032], "face": "(10-11)", "cells_in_the_ending": 1, "outer_planes_before_relaxing": "NiS, Ni at 1.0 Å, NiS at 2.0 Å", "on_the_relaxed_bare_face": "each element's outermost atom lies at a depth of 0.0 Å for S and 0.2 Å for Ni", "note": "The lattice lengths are the unstrained crystal's, and the bare levels the strained film's.", "bare_work_function_eV": 4.73}, "fit": "4 cells of Ni₃S₂(10-11) on 5 of PaN(100), with [01-1-1] along [01-3], in 60.9 Å² and 110 atoms; the film is strained by −2.5% and −3.4% in the plane and +3.2% along its normal", "values": {"work_of_separation_J_per_m2": 2.62, "shortest_distance_across_A": 1.99, "contact_potential_eV": 2.05}, "standard_errors": {}, "definitions": {"work_of_separation_J_per_m2": "The energy to part the interface into two relaxed slabs, with the film still strained.", "shortest_distance_across_A": "The shortest distance between an atom of the substrate and one of the film.", "contact_potential_eV": "The film's work function less the substrate's, on the bare faces that join."}, "search": ["the learned potential PET-MAD, with D3's dispersion, relaxed 32 placings, and has a work of separation of 2.53 J/m² for this one", "PaN ends, before relaxing and in one cell of its face, in PaN, PaN at 2.5 Å", "Ni₃S₂ ends, before relaxing and in one cell of its face, in NiS, Ni at 1.0 Å, NiS at 2.0 Å", "Ni₃S₂ is chiral, and the search may have laid it in either hand"], "other_endings": [], "bonding": "shortest distance across 1.99 Å (Ni–N, the film's atom first); contacts within 1.17 times their covalent radii and 0.7 Å of both atoms' shortest: Ni–N 1.6 per nm² at 1.99 Å, Ni–Pa 9.9 per nm² at 2.60–3.37 Å, S–Pa 11.5 per nm² at 2.66–3.11 Å", "structure": {"cell_A": [[3.49, 6.98, 0.0], [-6.98, 3.49, 0.0], [0.0, 0.0, 36.0]], "symbols": "Pa N Pa N Pa N Pa N Pa N Pa N Pa N Pa N Pa N Pa N Pa N Pa N Pa N Pa N Pa N Pa N Pa N Pa N Pa N Pa N Pa N Pa N Pa N Pa N Pa N Ni S Ni S Ni Ni S Ni S Ni Ni S Ni S Ni Ni S Ni S Ni Ni S Ni S Ni Ni S Ni S Ni Ni S Ni S Ni Ni S Ni S Ni Ni S Ni S Ni Ni S Ni S Ni Ni S Ni S Ni Ni S Ni S Ni", "substrate_atoms": 50, "positions_from_the_learned_potential_A": [[-3.5, 3.48, 6.64], [-1.78, 5.23, 6.56], [-1.75, 5.23, 9.02], [-3.5, 3.49, 8.93], [-3.49, 3.49, 11.47], [-1.74, 5.23, 11.47], [-1.75, 5.22, 13.95], [-3.48, 3.49, 14.05], [-3.45, 3.46, 16.7], [-1.85, 5.26, 16.22], [-3.5, 6.97, 6.64], [-1.78, 8.72, 6.56], [-1.75, 8.72, 9.02], [-3.5, 6.98, 8.93], [-3.49, 6.98, 11.47], [-1.74, 8.72, 11.47], [-1.74, 8.74, 13.94], [-3.5, 6.98, 14.07], [-3.5, 6.9, 16.55], [-1.62, 8.83, 16.14], [3.48, 6.97, 6.64], [-5.27, 5.23, 6.56], [-5.24, 5.23, 9.02], [3.48, 6.98, 8.93], [0.0, 0.0, 11.47], [-5.23, 5.23, 11.47], [-5.21, 5.21, 13.93], [3.48, 6.98, 14.07], [-3.48, 10.44, 16.58], [-5.4, 5.28, 16.11], [-0.01, 3.48, 6.64], [1.71, 5.23, 6.56], [1.74, 5.23, 9.02], [-0.01, 3.49, 8.93], [-0.0, 3.49, 11.47], [1.74, 5.23, 11.47], [1.77, 5.23, 13.93], [-0.01, 3.52, 14.05], [0.06, 3.52, 16.54], [1.68, 5.3, 16.18], [-0.01, 6.97, 6.64], [-1.78, 1.74, 6.56], [-1.75, 1.74, 9.02], [-0.01, 6.98, 8.93], [-0.0, 6.98, 11.47], [-1.74, 1.74, 11.47], [-1.73, 1.76, 13.94], [-0.01, 6.99, 14.01], [-0.01, 7.03, 16.47], [-1.69, 1.68, 16.16], [0.96, 7.88, 29.29], [-0.4, 0.8, 29.44], [0.43, 2.55, 28.37], [-1.29, 3.44, 27.3], [-6.57, 3.9, 27.26], [0.89, 7.75, 25.26], [-0.42, 0.78, 25.25], [0.43, 2.5, 24.21], [-1.27, 3.37, 23.16], [-6.52, 3.82, 23.18], [0.9, 7.64, 21.11], [-0.36, 0.68, 21.12], [0.41, 2.34, 20.0], [-1.24, 3.23, 18.88], [-3.08, 2.03, 18.96], [-0.78, 4.39, 29.29], [1.35, 4.29, 29.44], [2.17, 6.04, 28.37], [0.45, 6.93, 27.3], [-4.82, 7.39, 27.26], [-0.85, 4.26, 25.26], [1.33, 4.27, 25.25], [2.17, 5.99, 24.21], [0.47, 6.86, 23.16], [-4.77, 7.29, 23.15], [-0.77, 4.19, 21.16], [1.39, 4.18, 21.09], [2.34, 5.94, 19.98], [0.59, 6.81, 19.02], [-1.06, 5.41, 18.97], [-2.53, 9.62, 29.29], [-3.89, 2.54, 29.44], [-3.06, 4.29, 28.37], [-4.78, 5.18, 27.3], [-3.08, 2.16, 27.26], [-2.6, 9.5, 25.26], [-3.91, 2.53, 25.25], [-3.06, 4.24, 24.21], [-4.77, 5.11, 23.17], [-3.02, 2.06, 23.14], [-2.49, 9.42, 21.22], [-3.85, 2.45, 21.1], [-2.95, 4.2, 20.03], [-4.48, 5.08, 18.8], [-6.11, 3.66, 18.96], [-4.27, 6.13, 29.29], [-2.14, 6.03, 29.44], [-1.32, 7.78, 28.37], [-3.04, 8.67, 27.3], [-1.33, 5.65, 27.26], [-4.34, 6.01, 25.26], [-2.16, 6.02, 25.25], [-1.32, 7.73, 24.21], [-3.02, 8.6, 23.19], [-1.29, 5.56, 23.15], [-4.32, 5.89, 21.14], [-2.11, 5.94, 21.09], [-1.38, 7.67, 19.92], [-3.08, 8.45, 18.76], [-4.86, 7.17, 19.01]], "relaxed_positions_A": [[-3.5, 3.48, 6.64], [-1.78, 5.23, 6.56], [-1.75, 5.23, 9.02], [-3.5, 3.49, 8.93], [-3.49, 3.49, 11.47], [-1.74, 5.23, 11.47], [-1.75, 5.23, 13.95], [-3.48, 3.5, 14.07], [-3.49, 3.49, 16.63], [-1.76, 5.24, 16.35], [-3.5, 6.97, 6.64], [-1.78, 8.72, 6.56], [-1.75, 8.72, 9.02], [-3.5, 6.98, 8.93], [-3.49, 6.98, 11.47], [-1.74, 8.72, 11.47], [-1.73, 8.74, 13.9], [-3.48, 6.98, 14.02], [-3.49, 6.96, 16.51], [-1.7, 8.8, 16.15], [3.48, 6.97, 6.64], [-5.27, 5.23, 6.56], [-5.24, 5.23, 9.02], [3.48, 6.98, 8.93], [0.0, 0.0, 11.47], [-5.23, 5.23, 11.47], [-5.22, 5.23, 13.89], [3.5, 7.0, 14.04], [-3.5, 10.43, 16.49], [-5.37, 5.22, 16.1], [-0.01, 3.48, 6.64], [1.71, 5.23, 6.56], [1.74, 5.23, 9.02], [-0.01, 3.49, 8.93], [0.0, 3.49, 11.47], [1.74, 5.23, 11.47], [1.75, 5.23, 13.91], [0.01, 3.49, 14.04], [0.05, 3.51, 16.52], [1.75, 5.26, 16.21], [-0.01, 6.97, 6.64], [-1.78, 1.74, 6.56], [-1.75, 1.74, 9.02], [-0.01, 6.98, 8.93], [0.0, 6.98, 11.47], [-1.74, 1.74, 11.47], [-1.74, 1.77, 13.9], [0.0, 6.98, 13.94], [0.02, 7.05, 16.37], [-1.63, 1.73, 16.19], [0.86, 7.8, 29.22], [-0.49, 0.72, 29.37], [0.33, 2.47, 28.3], [-1.39, 3.36, 27.23], [-6.66, 3.82, 27.19], [0.79, 7.67, 25.19], [-0.51, 0.7, 25.18], [0.33, 2.42, 24.14], [-1.37, 3.31, 23.08], [-6.62, 3.74, 23.11], [0.81, 7.6, 21.08], [-0.44, 0.66, 21.07], [0.35, 2.33, 19.91], [-1.37, 3.24, 18.89], [-3.16, 1.96, 18.96], [-0.88, 4.31, 29.22], [1.25, 4.21, 29.37], [2.08, 5.96, 28.3], [0.35, 6.85, 27.23], [-4.92, 7.31, 27.19], [-0.95, 4.18, 25.19], [1.23, 4.19, 25.18], [2.08, 5.91, 24.14], [0.37, 6.78, 23.1], [-4.88, 7.22, 23.08], [-0.9, 4.18, 21.0], [1.27, 4.17, 21.04], [2.21, 5.92, 19.95], [0.44, 6.73, 18.97], [-1.27, 5.47, 18.27], [-2.63, 9.54, 29.22], [-3.98, 2.46, 29.37], [-3.16, 4.21, 28.3], [-4.88, 5.1, 27.23], [-3.17, 2.08, 27.19], [-2.7, 9.42, 25.19], [-4.0, 2.45, 25.18], [-3.16, 4.16, 24.14], [-4.87, 5.03, 23.1], [-3.12, 1.98, 23.08], [-2.59, 9.35, 21.14], [-3.94, 2.42, 21.05], [-3.08, 4.2, 19.9], [-4.62, 5.13, 18.74], [-6.15, 3.64, 18.95], [-4.37, 6.05, 29.22], [-2.24, 5.95, 29.37], [-1.41, 7.7, 28.3], [-3.14, 8.59, 27.23], [-1.43, 5.57, 27.19], [-4.44, 5.93, 25.19], [-2.26, 5.94, 25.18], [-1.41, 7.65, 24.14], [-3.13, 8.52, 23.11], [-1.39, 5.48, 23.08], [-4.43, 5.86, 21.08], [-2.25, 5.91, 21.08], [-1.47, 7.55, 19.82], [-3.13, 8.51, 18.77], [-4.87, 7.19, 18.99]], "largest_force_eV_per_A": 0.079}, "run_times": ["structure search with the learned potential PET-MAD and D3 (110 atoms): 101 s on 16 vCPUs (Intel Xeon).", "r²SCAN+rVV10 relaxation of a slab in our DFT code, 2 runs (50 to 110 atoms): 248 to 2,464 s each on 16 vCPUs (AMD EPYC).", "r²SCAN+rVV10 single point of a slab in our DFT code, 2 runs (50 to 110 atoms): 162 to 1,537 s each on 16 vCPUs (AMD EPYC).", "r²SCAN+rVV10 relaxation of a slab in our DFT code (60 atoms): 24 s on 16 vCPUs (AMD EPYC).", "r²SCAN+rVV10 single point of a slab in our DFT code (60 atoms): 23 s on 16 vCPUs (AMD EPYC)."]}